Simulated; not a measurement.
{"title": "The residual resistivity of amorphous Ru45Al30C25", "composition, at.%": {"Ru": 45.0, "Al": 30.0, "C": 25.0}, "series": ["The residual resistivity of amorphous Ru–Al–C with Ru:Al about 3:2", "The residual resistivity of amorphous Ru–Al–C with about 25 at.% C"], "method": "The Kubo–Greenwood formula, summed by our own script on the levels and velocities of plane-wave PAW DFT in VASP 6.6.1, in r²SCAN, PBEsol and LDA, all on structures that PBEsol relaxed at 520 eV on 2×2×2 k-points. Each method has one self-consistent run on each cell, on 8 other inequivalent k-points, at 400 eV, with a Gaussian smearing of 0.1 eV and the PBE PAW datasets C, Al and Ru. The runs have no spin, and no moments were tried. A periodic cell conducts perfectly by itself, so each one's conductivity, as a mean over directions, was summed with an added scattering rate η of 0.1 to 0.5 eV (a Lorentzian's half width), and fitted to 1/(ρ + aη) + cη. The result is the cells' mean ρ, and the extrapolation is our own. The atoms are at rest, so it leaves out phonons, as well as grain boundaries, surfaces, spin–orbit coupling and localisation beyond the cell.", "structures found by": "Three glasses of 140 atoms in a cube were quenched on the learned potential PET-MAD-XS, which has no spin, with every mass set to 40 u. Each random packing was held at 4200 K for 4 ps, cooled to 1260 K at a fixed volume, in 20 ps, and then further at zero pressure. The learned potential PET-MAD relaxed its atoms, and PBEsol then relaxed those and its volume. That is a far faster quench than any real one, and a deposited film may be less dense, differently ordered, partly crystalline or of several phases.", "our tests": "We haven't tested the size of the glass's cell, or the speed of its quench.", "lab check": "This method missed its lab check on glasses. r²SCAN (or PBEsol, for one with moments) was off by a factor of 1.5 on average, where our limit for passing is 1.35, against the measured resistivities of 14 amorphous alloys of transition metals with Si, Al or N. It was too low for 12 of them, and sevenfold too low for the richest in Si. It also put two of Ti with Si in the wrong order, among three pairs that differ only in composition. All were of two elements, only one had N, and none had Cu, Ru, Rh, Ir, B, C, O or two transition metals.", "results": {"r²SCAN": {"the residual resistivity, in µΩ·cm": 283, "the same from each cell alone, µΩ·cm": [281, 298, 270], "the same from η of 0.2 to 0.6 eV, µΩ·cm": 276, "states at the Fermi level, per eV and atom": 0.44}, "PBEsol": {"the residual resistivity, in µΩ·cm": 265, "the same from each cell alone, µΩ·cm": [264, 278, 252], "the same from η of 0.2 to 0.6 eV, µΩ·cm": 259, "states at the Fermi level, per eV and atom": 0.48}, "LDA": {"the residual resistivity, in µΩ·cm": 262, "the same from each cell alone, µΩ·cm": [262, 276, 249], "the same from η of 0.2 to 0.6 eV, µΩ·cm": 257, "states at the Fermi level, per eV and atom": 0.48}}, "the methods' range, as % of their mean": 8, "each element's rough share of the states at the Fermi level within the atoms' spheres, in r²SCAN, %": {"Ru": 93, "Al": 3, "C": 5}, "the relaxed cells, in PBEsol": {"density, g/cm³": 7.65, "shortest and typical distance from an atom of the first element to the nearest of the second, Å": {"C–C": [1.36, 2.89], "C–Al": [1.97, 2.23], "C–Ru": [1.88, 2.0], "Al–Al": [2.51, 2.73], "Al–Ru": [2.38, 2.49], "Ru–Ru": [2.48, 2.7]}}, "the first cell": {"vectors, Å": [[11.955, 0.0, 0.0], [0.0, 11.955, 0.0], [0.0, 0.0, 11.955]], "atoms, Å": [["C", 1.11, 1.78, 5.23], ["C", 8.41, 8.25, 11.37], ["C", 1.87, 1.03, 8.28], ["C", 11.12, 11.86, 11.5], ["C", 2.46, 6.05, 8.12], ["C", 3.65, 7.12, 1.49], ["C", 11.61, 4.1, 3.37], ["C", 4.87, 7.96, 9.3], ["C", 2.13, 3.08, 2.06], ["C", 11.3, 3.99, 11.67], ["C", 8.26, 7.77, 6.78], ["C", 2.47, 1.74, 5.59], ["C", 9.58, 1.66, 5.46], ["C", 7.13, 10.3, 8.21], ["C", 7.79, 5.05, 9.66], ["C", 2.63, 10.61, 5.25], ["C", 4.92, 0.3, 8.84], ["C", 2.7, 5.56, 3.66], ["C", 11.5, 11.2, 10.3], ["C", 5.36, 6.94, 10.2], ["C", 11.16, 9.02, 3.25], ["C", 2.03, 4.24, 10.29], ["C", 8.21, 10.32, 1.73], ["C", 8.37, 11.13, 10.68], ["C", 11.66, 7.14, 9.84], ["C", 3.15, 6.68, 4.35], ["C", 3.94, 1.64, 11.15], ["C", 6.63, 7.73, 3.29], ["C", 3.11, 10.44, 10.77], ["C", 10.86, 6.45, 7.2], ["C", 11.93, 2.6, 7.97], ["C", 9.11, 5.18, 4.19], ["C", 6.58, 0.83, 5.98], ["C", 1.64, 10.2, 4.35], ["C", 5.23, 3.7, 8.23], ["Al", 11.57, 6.01, 0.84], ["Al", 8.88, 8.21, 9.0], ["Al", 6.74, 11.22, 0.09], ["Al", 9.88, 9.7, 11.27], ["Al", 7.36, 2.94, 9.99], ["Al", 5.2, 8.84, 11.73], ["Al", 10.64, 3.21, 9.43], ["Al", 8.97, 11.43, 4.79], ["Al", 2.07, 8.57, 10.23], ["Al", 3.95, 3.93, 11.27], ["Al", 3.83, 4.53, 1.99], ["Al", 8.76, 1.0, 7.48], ["Al", 0.64, 4.13, 5.22], ["Al", 9.66, 8.41, 4.63], ["Al", 1.11, 11.09, 8.99], ["Al", 11.82, 0.16, 4.2], ["Al", 0.96, 9.17, 7.24], ["Al", 3.47, 10.28, 7.17], ["Al", 2.24, 0.27, 2.14], ["Al", 5.66, 10.04, 2.22], ["Al", 3.14, 6.21, 10.11], ["Al", 9.9, 1.51, 2.5], ["Al", 4.43, 7.15, 6.02], ["Al", 9.77, 5.71, 8.98], ["Al", 8.75, 5.95, 0.97], ["Al", 3.31, 3.55, 6.13], ["Al", 10.82, 10.99, 6.99], ["Al", 5.52, 2.62, 4.93], ["Al", 8.58, 3.92, 7.03], ["Al", 8.3, 3.71, 2.55], ["Al", 2.85, 9.11, 1.34], ["Al", 0.96, 7.43, 2.83], ["Al", 5.9, 1.77, 0.08], ["Al", 3.91, 0.26, 5.13], ["Al", 5.89, 4.91, 6.73], ["Al", 9.14, 1.02, 10.23], ["Al", 0.27, 8.47, 0.24], ["Al", 5.39, 9.44, 5.19], ["Al", 1.47, 1.24, 11.67], ["Al", 6.25, 5.59, 2.5], ["Al", 0.14, 7.0, 5.48], ["Al", 4.91, 0.68, 2.63], ["Ru", 1.3, 2.57, 9.42], ["Ru", 4.65, 7.58, 3.08], ["Ru", 9.31, 11.69, 0.52], ["Ru", 2.34, 8.42, 5.09], ["Ru", 10.34, 8.37, 7.06], ["Ru", 5.73, 11.38, 7.19], ["Ru", 3.25, 7.93, 8.09], ["Ru", 11.15, 0.84, 8.78], ["Ru", 4.91, 6.36, 0.18], ["Ru", 1.27, 4.91, 2.48], ["Ru", 0.81, 9.96, 2.53], ["Ru", 3.57, 2.14, 1.01], ["Ru", 7.63, 0.24, 2.41], ["Ru", 5.96, 2.94, 2.47], ["Ru", 10.06, 10.65, 2.76], ["Ru", 11.75, 9.81, 5.01], ["Ru", 3.56, 1.34, 7.37], ["Ru", 2.31, 5.77, 6.22], ["Ru", 0.64, 6.87, 8.15], ["Ru", 2.13, 6.7, 0.4], ["Ru", 6.55, 2.31, 7.26], ["Ru", 8.34, 6.76, 3.23], ["Ru", 6.77, 4.41, 0.27], ["Ru", 3.33, 2.41, 3.75], ["Ru", 10.85, 2.0, 11.63], ["Ru", 11.14, 4.4, 7.34], ["Ru", 7.94, 9.72, 6.34], ["Ru", 4.57, 5.03, 4.45], ["Ru", 0.24, 5.27, 10.37], ["Ru", 11.79, 0.18, 1.47], ["Ru", 10.21, 8.1, 1.86], ["Ru", 7.36, 8.46, 1.1], ["Ru", 11.62, 9.18, 9.61], ["Ru", 3.3, 4.25, 8.57], ["Ru", 6.89, 0.18, 9.51], ["Ru", 3.59, 10.5, 3.33], ["Ru", 5.93, 8.63, 7.73], ["Ru", 8.24, 2.25, 0.57], ["Ru", 3.12, 0.34, 9.85], ["Ru", 4.12, 11.17, 0.38], ["Ru", 10.88, 5.94, 3.52], ["Ru", 10.06, 3.4, 4.42], ["Ru", 1.36, 3.65, 0.16], ["Ru", 5.69, 4.95, 9.75], ["Ru", 7.49, 6.34, 8.02], ["Ru", 9.24, 4.33, 11.09], ["Ru", 5.0, 2.21, 9.52], ["Ru", 6.22, 11.57, 4.51], ["Ru", 11.34, 1.8, 6.28], ["Ru", 7.3, 6.72, 10.75], ["Ru", 4.59, 10.04, 9.57], ["Ru", 7.68, 9.42, 3.55], ["Ru", 9.31, 6.15, 5.9], ["Ru", 7.87, 1.74, 4.66], ["Ru", 7.37, 4.46, 4.75], ["Ru", 9.08, 10.74, 8.75], ["Ru", 10.11, 7.17, 11.04], ["Ru", 7.22, 9.48, 10.25], ["Ru", 1.37, 11.79, 6.63], ["Ru", 6.75, 7.32, 5.38], ["Ru", 0.67, 2.36, 3.26], ["Ru", 1.36, 10.66, 11.55], ["Ru", 10.68, 3.8, 1.62]]}, "notes_on_the_results": {"doubts": ["Up to 10 of a cell's light atoms ended within 1.6 Å of another, and so are bonded to each other."]}, "run_times": ["melting and quenching, on the learned potential PET-MAD-XS, 3 runs (140 atoms): 1,240 to 1,707 s each on 4 vCPUs (AMD EPYC).", "relaxations with the learned potential PET-MAD, and not DFT, 3 runs (140 atoms): 26 to 37 s each on 4 vCPUs (Intel Xeon).", "PBEsol relaxation, in VASP, 10 runs (140 atoms): 336 to 2,326 s each on 32 vCPUs (AMD EPYC, Intel Xeon).", "r²SCAN single point with optical matrix elements, in VASP, 3 runs (140 atoms): 427 to 872 s each on 32 vCPUs (AMD EPYC).", "PBEsol single point with optical matrix elements, in VASP, 3 runs (140 atoms): 344 to 857 s each on 32 vCPUs (AMD EPYC, Intel Xeon).", "LDA single point with optical matrix elements, in VASP, 3 runs (140 atoms): 387 to 618 s each on 32 vCPUs (AMD EPYC, Intel Xeon)."]}